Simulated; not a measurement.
{"formula": "Y2Cu7", "space_group": "R-3m", "property": "orbital make-up of the electronic states", "method": {"name": "r²SCAN, with Löwdin's projections of the states", "program": "our DFT code", "known_error": "In our tests on 61 crystals, our DFT code and VASP agreed within 0.05 eV on a centre and 1 point on a share nine times in ten, but another choice of orbitals often changes a share by 10 to 60% of itself, and typically moves a centre by 0.1 eV, or by 0.3 for an early metal's d and 0.7 for a metal's p."}, "notes": ["Our DFT code projects the states on free atoms' orbitals, made orthogonal by Löwdin's method, and our own script averages over energy, so counts and shares are approximate.", "A shell's centre is the mean energy of the middle 80% of its filled states, over all its element's atoms, and its marks are the means around their 10% and 90% points. Its count includes its share of the bonds, so a formally empty shell has one too.", "Energies are from the Fermi level, and states are counted down to −12 eV, or −17 for Y 4d. A shell may have gaps between its marks, so its centre is a mean and needn't be a level. Weight in a distant band can pull a mark far out, and the centre too.", "Densities of states are of both spins, and are converged to about 5%, except beside narrow peaks and in dips. Those at the Fermi level are averaged over about 0.1 eV, so beside a steep edge they take in its tail.", "The rest of the states lies in shells that aren't named, such as most elements' outer s, or in no orbital, as between the atoms. Most metals' empty p shells aren't projected on, so their neighbours' counts and shares take in part of that weight.", "The d shell of Y is wide enough to take in part of the neighbours' states, so its weight in the filled states and at the Fermi level can be too high."], "structure": {"cell": {"a": 5.056, "c": 37.149}, "sites": [["Y", "6c", 0, 0, 0.3523], ["Y", "6c", 0, 0, 0.4494], ["Cu", "3a", 0, 0, 0], ["Cu", "6c", 0, 0, 0.112], ["Cu", "6c", 0, 0, 0.2216], ["Cu", "9d", 0.5, 0, 0.5], ["Cu", "18h", 0.1661, 0.8339, 0.7241]], "relaxed_in": "r²SCAN", "starting_structure": "a calculated one from the Alexandria database"}, "values": {"filled_shells": {"Y 4d": {"electrons_per_atom": 2.3, "centre_eV": -2.55, "lower_mark_eV": -5.3, "upper_mark_eV": -0.2}, "Cu 3d": {"electrons_per_atom": 9.7, "centre_eV": -3.23, "lower_mark_eV": -4.3, "upper_mark_eV": -2.2}}, "states_at_the_fermi_level_per_eV_per_atom": 0.62, "mean_states_per_eV_per_atom_in_ranges_from_the_fermi_level": {"−1.5 to 0 eV": 0.44, "−0.3 to 0 eV": 0.59, "0 to 0.3 eV": 0.62, "0 to 1.5 eV": 0.58}, "shares_at_the_fermi_level_percent": {"Y 4d": 44, "Cu 3d": 19, "the rest": 37}, "states_at_the_fermi_level_per_eV_per_atom_of_its_element": {"Y 4d": 1.22, "Cu 3d": 0.15}}, "ground_state": {"method": "r²SCAN", "program": "our DFT code", "energy_above_hull_meV_per_atom": 24, "magnetic_order": "none"}, "notes_on_the_results": {"notes": ["Within 1.5 eV of the Fermi level the density of states, per eV and atom and averaged over about 0.1 eV, is highest (0.65) at +1.25 eV. Within 1.5 eV of the Fermi level it is lowest (0.33) at −1.20 eV."]}, "run_times": {"this_property": ["Our DFT code, r²SCAN single point with density of states (18 atoms, 8×8×8 k-mesh, 15×15×15 k-mesh for the density of states): 1.7 min on 16 vCPUs (AMD EPYC)."]}}